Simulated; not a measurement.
{"formula": "Er2FeGa8", "space_group": "P4/mmm", "property": "orbital make-up of the electronic states", "method": {"name": "r²SCAN, with Löwdin's projections of the states", "program": "our DFT code", "known_error": "In our tests on 61 crystals, our DFT code and VASP agreed within 0.05 eV on a centre and 1 point on a share nine times in ten, but another choice of orbitals often changes a share by 10 to 60% of itself, and typically moves a centre by 0.1 eV, or by 0.3 for an early metal's d and 0.7 for a metal's p."}, "notes": ["Our DFT code projects the states on free atoms' orbitals, made orthogonal by Löwdin's method, and our own script averages over energy, so counts and shares are approximate.", "A shell's centre is the mean energy of the middle 80% of its filled states, over all its element's atoms, and its marks are the means around their 10% and 90% points. Its count includes its share of the bonds, so a formally empty shell has one too.", "Energies are from the Fermi level, and states are counted down to −12 eV, or −17 for Er 5d, Ga 4s and Ga 4p. A shell may have gaps between its marks, so its centre is a mean and needn't be a level. Weight in a distant band can pull a mark far out, and the centre too.", "Densities of states are of both spins, and are converged to about 5%, except beside narrow peaks and in dips. Those at the Fermi level are averaged over about 0.1 eV, so beside a steep edge they take in its tail.", "The rest of the states lies in shells that aren't named, such as most elements' outer s, or in no orbital, as between the atoms. Most metals' empty p shells aren't projected on, so their neighbours' counts and shares take in part of that weight.", "The d shell of Er is wide enough to take in part of the neighbours' states, so its weight in the filled states and at the Fermi level can be too high.", "The remaining notes are on the crystal's structure and ground state.", "Er is calculated as trivalent, with its 4f electrons held in the core, so their moment and levels are left out. Its PAW file is pslibrary's, regenerated with an added f projector that was set by agreement with VASP.", "r²SCAN puts the magnetic metals Cr, Fe and Co too low in energy beside many of their compounds, so one that has been made can seem unstable, most of all where that element is among its competing phases.", "r²SCAN can give a metal moments that are too large, or that the real one lacks, and can choose the wrong order."], "structure": {"cell": {"a": 4.19, "c": 11.026}, "sites": [["Er", "2g", 0, 0, 0.3081], ["Fe", "1a", 0, 0, 0], ["Ga", "2e", 0, 0.5, 0.5], ["Ga", "2h", 0.5, 0.5, 0.3065], ["Ga", "4i", 0, 0.5, 0.1183]], "relaxed_in": "r²SCAN", "starting_structure": "a calculated one from the Materials Project"}, "values": {"filled_shells": {"Er 5d": {"electrons_per_atom": 2.5, "centre_eV": -2.96, "lower_mark_eV": -7.1, "upper_mark_eV": -0.6}, "Fe 3d": {"electrons_per_atom": 6.9, "centre_eV": -2.32, "lower_mark_eV": -4.1, "upper_mark_eV": -0.7}, "Ga 4s": {"electrons_per_atom": 1.1, "centre_eV": -6.46, "lower_mark_eV": -9.7, "upper_mark_eV": -2.6}, "Ga 4p": {"electrons_per_atom": 2.0, "centre_eV": -3.6, "lower_mark_eV": -8.3, "upper_mark_eV": -0.9}}, "states_at_the_fermi_level_per_eV_per_atom": 0.32, "mean_states_per_eV_per_atom_in_ranges_from_the_fermi_level": {"−1.5 to 0 eV": 0.44, "−0.3 to 0 eV": 0.3, "0 to 0.3 eV": 0.36, "0 to 1.5 eV": 0.4}, "shares_at_the_fermi_level_percent": {"Ga 4p": 39, "Fe 3d": 25, "Er 5d": 19, "Ga 4s": 14, "the rest": 3}, "states_at_the_fermi_level_per_eV_per_atom_of_its_element": {"Er 5d": 0.33, "Fe 3d": 0.89, "Ga 4s": 0.061, "Ga 4p": 0.17}}, "ground_state": {"method": "r²SCAN", "program": "our DFT code", "energy_above_hull_meV_per_atom": 10, "magnetic_order_without_4f_moments": "antiferromagnetic"}, "notes_on_the_results": {"notes": ["Within 1.5 eV of the Fermi level the density of states, per eV and atom and averaged over about 0.1 eV, is highest (0.76) at the lower end of that range. Within 1.5 eV of the Fermi level it is lowest (0.30) at −0.15 eV."]}, "run_times": {"this_property": ["Our DFT code, r²SCAN single point with density of states (22 atoms, 6×6×6 k-mesh, 12×12×12 k-mesh for the density of states, spin-polarised): 3.2 min on 16 vCPUs (AMD EPYC)."]}}